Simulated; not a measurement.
{"formula": "BaEr2ZnO5", "space_group": "Pnma", "property": "relaxed structure and ground state", "method": {"name": "BLYP", "program": "our DFT code", "in_general": "The crystal is relaxed with density functional theory in our DFT code, a plane-wave PAW code, using BLYP, a GGA functional, with spin. DFT starts from a learned potential's guess (PET-MAD or PET-OMat) where that lies near the starting structure, and from the starting structure too where the guess goes far. A few collinear magnetic orders are tried wherever a moment survives, and the relaxation keeps the starting symmetry unless such an order lowers it. All this is at 0 K, for perfectly ordered crystals, without zero-point energy, spin–orbit coupling, a Hubbard U or long-range dispersion forces.", "caveats": ["Holding 4f in the core can leave false steps in formation energy against La and Lu, which keep it in the valence. We haven't measured them in BLYP. A frozen 4f shell overstates the lanthanides' contraction. In our r²SCAN tests against measured cells, insulators' volumes were typically 2% too large with Pr or Nd and 1 to 2% too small with Dy to Tm, against 0.5% too large with Y, La or Lu.", "Our PAW files hold the 4f electrons of Er in the core, as those of a trivalent ion, so its 4f moments and levels are left out unless a method treats that shell by name."]}, "notes": ["Er is calculated as trivalent, with its 4f electrons held in the core, so their moment and levels are left out. Its PAW file is pslibrary's, regenerated by Quantum ESPRESSO 7.5's atomic code with an added f projector that was set by agreement with VASP.", "Holding 4f in the core can leave false steps in formation energy against La and Lu, which keep it in the valence. We haven't measured them in BLYP. A frozen 4f shell overstates the lanthanides' contraction. In our r²SCAN tests against measured cells, insulators' volumes were typically 2% too large with Pr or Nd and 1 to 2% too small with Dy to Tm, against 0.5% too large with Y, La or Lu."], "structure": {"cell": {"a": 12.467, "b": 5.773, "c": 7.184}, "sites": [["Ba", "4c", 0.103, 0.25, 0.0782], ["Er", "4c", 0.2083, 0.25, 0.6169], ["Er", "4c", 0.4258, 0.25, 0.8986], ["Zn", "4c", 0.3517, 0.25, 0.3082], ["O", "4c", 0.3999, 0.25, 0.5754], ["O", "8d", 0.0671, 0.5004, 0.6593], ["O", "8d", 0.2246, -0.0002, 0.3575]], "relaxed_in": "BLYP", "starting_structure": "a measured one from the Crystallography Open Database", "before_relaxation": {"space_group": "Pnma", "cell": {"a": 12.298, "b": 5.694, "c": 7.045}, "sites": [["Ba", "4c", 0.1011, 0.25, 0.0761], ["Er", "4c", 0.2076, 0.25, 0.6205], ["Er", "4c", 0.4256, 0.25, 0.9001], ["Zn", "4c", 0.3507, 0.25, 0.3073], ["O", "4c", 0.4003, 0.25, 0.5776], ["O", "8d", 0.0688, 0.505, 0.6744], ["O", "8d", 0.225, 0.003, 0.3607]]}}, "values": {"volume_Å3_per_atom": 14.36, "density_g_per_cm3": 7.93, "formation_energy_eV_per_atom": -2.99, "band_gap_eV": 3.15, "least_direct_gap_eV": 3.15, "magnetic_order_without_4f_moments": "none"}, "measured": ["Measured at an unlisted temperature: a = 12.298 Å, b = 5.694 Å and c = 7.045 Å (Kaduk et al., Journal of Research of the National Institute of Standards and Technology, 1999; COD 1521352). The relaxed volume is 4.8% larger. In the measured cell, the relaxed fractional coordinates put every atom within 0.12 Å of its measured place."], "notes_on_the_results": {"notes": ["Relaxed BaEr₂ZnO₅: space group Pnma, 36 atoms in the primitive cell, 14.36 Å³ per atom, 7.93 g/cm³", "Neighbours: Ba has 11 O at 2.76 to 3.37 Å and 1 Zn at 3.24 Å. Er1 and Er2 have 7 O at 2.30 to 2.41 Å and 1 Zn at 2.85 to 3.08 Å. Zn has 5 O (1 at 2.01, 2 at 2.06 and 2 at 2.17 Å) and 2 Er at 2.85 and 3.08 Å [ZnO₅ square pyramid]. O1 has 1 Zn at 2.01 Å, 2 Er at 2.34 and 2.41 Å and 3 Ba (1 at 2.76 and 2 at 2.89 Å). O2 and O3 have 1 Zn at 2.06 to 2.17 Å, 3 Er at 2.30 to 2.40 Å and 2 Ba at 2.90 to 3.37 Å. The shortest Er–Er distance is 3.38 Å and Ba–Er 3.56 Å.", "Formation energy: −2.990 eV per atom, from bcc Ba (space group Im-3m), hcp Er (space group P6_3/mmc), hcp Zn (space group P6_3/mmc) and O₂ molecules.", "Magnetism: no moments survive from a start with parallel spins. Er's 4f moment is left out, since its 4f electrons are held in the core.", "Band gap (BLYP): 3.15 eV, direct, at Γ."]}, "run_times": {"this_calculation": ["The learned potential PET-OMat, first guess at the structure, which DFT may not use (36 atoms): 7 s on 4 vCPUs (Intel Xeon).", "Our DFT code, BLYP single point, 2 runs (36 atoms): 48 s (24 k-points, spin-polarised) and 73 s (80 k-points) on 4 vCPUs.", "Our DFT code, BLYP relaxation (36 atoms, 24 k-points, 7 steps): 49 s on 16 vCPUs (AMD EPYC).", "Our DFT code, BLYP single point with band energies (36 atoms, 16 k-points, bands at 58 k-points): 39 s on 16 vCPUs (Intel Xeon).", "Our DFT code, BLYP single point with band energies, 2 runs (36 atoms, 16 k-points): 54 s (bands at 12 k-points) and 72 s (bands at 15 k-points) on 4 vCPUs (Intel Xeon).", "Together these used 40 vCPU-minutes."]}}